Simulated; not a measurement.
{"material": "amorphous SiO₂/largely crystalline HfO₂ with an oxide layer of 75% Y and 25% Sr", "family": "dipole layers between amorphous silica and largely crystalline hafnia", "design": {"dopant": "Sr", "codopant": "Y", "share": 75}, "added_cations_1e14_per_cm2": {"Sr": 1.81, "Y": 5.44}, "method": "Learned potentials made this structure. NEP89 quenched the two films, and PET-MAD relaxed them, and then, with every mass set to 25 u, melted the middle of the stack at 5000 K, held it at 3200 K for 4.5 ps, cooled it to 1400 K in 9 ps and then to 100 K, and relaxed it. r²SCAN at 500 eV (PAW, Γ point, dipole correction) then relaxed it for up to 12 steps, towards 0.12 eV/Å. Atoms tagged 0 stayed where the potentials put them, and those tagged 2 moved as one body. The undoped stacks' and crystalline oxides' values were calculated beforehand in the DFT code, with the same PAW files. A threshold shift is the vacuum step of a blank, which is the same stack with a layer of HfO₂, less this stack's.", "check_against_measurements": "This method missed its check: for six elements, differences between mean shifts were 0.32 V off, where 0.25 was allowed and predicting no change gives 0.44. That supports a large change's direction, and not its size. The other quantities are unchecked. Measured with Sr alone, in other stacks: the most negative of five caps of unknown dose (Kirsch et al., Applied Physics Letters, 2008), whose shifts were 0.25 to 0.6 V in size (Sivasubramani et al., VLSI Symposium 2007). Measured with Y alone, in other stacks: −0.14 V for 0.1 nm of its oxide, and −0.22 V for 0.7 nm (Zheng et al., IEEE Transactions on Electron Devices, 2022).", "limits": "There is no silicon channel, gate metal or fixed charge, and the layer was put at the interface by hand. The potentials have no explicit long-range electrostatics. PET-MAD's energies favour large dipoles more than r²SCAN's do, so it probably exaggerates differences between layers. The slab's free faces can set its gap. The melt's height is fixed by an assumed volume for each oxide, which the added thickness mostly repeats.", "note": "This is one small glass. Its step scatters from glass to glass by 0.6 to 1.2 V, depending on the layer, so only the mean of many is a prediction. A state's shares are as the DFT code divides it among the atoms, and another division would give other shares.", "zero_of_the_shifts": "The blank only adds HfO₂ to HfO₂, which should shift nothing, yet its vacuum step lies 0.26 ± 0.05 V from that of the stack with no layer, for an unknown cause. So the zero of these shifts is unsure by about that much, and those from the blank were mostly more negative than the measured ones.", "threshold_shift_of_all_cells_V": {"mean": -0.587, "standard_error": 0.08, "cells": 128, "mean_from_the_stack_with_no_layer": -0.322}, "r2SCAN": {"vacuum_step_hafnia_less_silica_eV": -0.695, "slab_gap_eV": 4.026, "highest_filled_state_shares": {"O": 0.94, "Si": 0.03, "Hf": 0.01, "Y": 0.01, "Sr": 0.01}, "lowest_empty_state_shares": {"O": 0.38, "Si": 0.0, "Hf": 0.6, "Y": 0.01, "Sr": 0.0}, "threshold_shift_V": -0.36, "largest_force_left_eV_per_angstrom": 0.112, "dopants": {"Sr": {"effective_coordination_number": 4.51, "oxygen_bond_angstrom": 2.56, "share_of_its_oxygens_on_Si": 0.27, "share_of_its_oxygens_on_Hf": 0.73}, "Y": {"effective_coordination_number": 5.15, "oxygen_bond_angstrom": 2.27, "share_of_its_oxygens_on_Si": 0.4, "share_of_its_oxygens_on_Hf": 0.63}}, "Si_O_Si_bridges": 43, "oxygens_on_one_Si": 10, "O_O_bonds": 0}, "structure_from_the_learned_potentials": {"cell_angstrom": [10.5, 10.5, 29.0], "elements": "O Si O O O Si Si Si Si O O Si O O Si O O Si O O O Si O O O O O Si Si Si O O O O O Si O Si O Si O O O Si Si O O O Si Si O O Si O Si O O O O O O Si O O Si O O O O O O Si Hf O O Hf O Hf O Hf O O Hf O Hf O O O O O Hf Hf Hf O O Hf O O O Hf O Hf O Hf O O O O Hf Hf Hf Hf O Hf O O O Hf O O O O O Hf O Hf O O O O Hf O O O O Hf O O O O O Hf O O Y Sr O O O O Sr Y O O O Y O O Y Y Y O O", "tags": "0001011010000111101011011110001101000101110000011001111010000110010101112222112111222211111122212211222211112211122221122121221111122111212222111111111111111111111", "positions_angstrom": [[9.705, 2.914, 5.202], [5.353, 4.503, 6.613], [2.316, 9.972, 5.727], [6.186, 3.27, 10.442], [0.91, 6.389, 7.543], [8.875, 5.974, 12.162], [5.757, 8.969, 10.764], [0.956, 6.766, 5.944], [2.79, 8.557, 10.65], [6.154, 0.969, 7.809], [7.594, 1.298, 5.64], [10.492, 2.656, 8.353], [0.578, 3.699, 7.257], [7.069, 8.386, 10.058], [4.75, 2.454, 10.853], [1.836, 7.418, 9.938], [2.37, 9.975, 9.947], [9.18, 1.547, 5.979], [5.577, 10.364, 10.035], [6.654, 5.392, 6.234], [1.245, 3.668, 11.645], [1.026, 10.236, 14.461], [1.204, 1.643, 8.73], [2.674, 8.761, 12.245], [7.438, 6.07, 12.932], [4.635, 1.484, 12.085], [9.213, 4.386, 11.963], [7.882, 5.614, 7.239], [3.874, 9.891, 6.264], [2.011, 6.292, 8.728], [9.998, 6.628, 13.155], [6.398, 5.924, 10.071], [5.508, 2.968, 6.096], [2.814, 5.808, 11.937], [10.183, 0.298, 5.629], [0.75, 9.684, 6.192], [4.953, 0.424, 5.561], [7.642, 6.977, 9.6], [9.308, 1.839, 7.577], [2.457, 4.538, 11.037], [10.345, 10.416, 10.325], [3.906, 3.826, 11.16], [0.666, 5.363, 5.12], [6.073, 1.426, 6.243], [3.725, 6.947, 6.426], [9.153, 5.271, 6.395], [5.13, 4.514, 8.234], [2.097, 4.871, 9.479], [10.188, 3.297, 11.322], [10.303, 4.247, 5.936], [4.221, 5.457, 5.968], [9.942, 3.29, 9.72], [1.046, 0.056, 9.197], [8.354, 10.258, 12.176], [6.317, 4.45, 9.343], [3.804, 10.355, 7.828], [0.331, 10.097, 12.983], [2.442, 7.147, 5.49], [4.506, 8.368, 6.189], [0.769, 9.697, 7.826], [0.193, 8.203, 5.727], [7.252, 9.857, 13.336], [5.966, 9.166, 12.37], [7.91, 7.113, 7.89], [4.909, 0.551, 8.778], [2.32, 0.725, 14.431], [7.689, 4.542, 8.46], [4.226, 1.871, 9.429], [3.37, 6.848, 8.022], [4.39, 8.137, 10.466], [8.868, 6.588, 10.596], [9.86, 0.253, 11.864], [0.879, 6.64, 23.441], [0.87, 2.638, 21.873], [0.878, 5.164, 22.057], [4.376, 1.386, 23.453], [9.894, 7.992, 16.377], [1.28, 7.5, 16.539], [2.628, 5.49, 23.873], [0.851, 2.367, 19.706], [4.528, 4.514, 17.482], [4.163, 6.932, 14.018], [6.126, 4.05, 22.347], [6.128, 0.238, 23.88], [0.875, 1.383, 23.453], [7.874, 10.417, 22.059], [8.214, 1.094, 17.781], [2.678, 1.278, 20.11], [2.746, 6.692, 19.914], [1.105, 1.104, 17.95], [6.302, 5.056, 18.357], [4.465, 2.437, 19.76], [7.877, 6.639, 23.444], [4.373, 7.887, 21.866], [0.876, 10.418, 22.052], [9.577, 4.873, 18.131], [2.625, 2.68, 23.828], [7.872, 2.64, 21.868], [1.585, 8.725, 14.901], [4.219, 5.697, 15.581], [6.129, 7.93, 23.821], [7.876, 1.388, 23.452], [4.378, 10.415, 22.064], [2.626, 4.048, 22.352], [9.671, 3.724, 20.086], [1.387, 8.962, 18.012], [10.475, 0.338, 15.539], [7.786, 3.681, 18.143], [6.126, 9.301, 22.349], [9.626, 9.304, 22.338], [5.396, 8.298, 16.883], [2.771, 0.118, 18.519], [2.021, 5.843, 15.494], [4.377, 6.634, 23.448], [2.62, 7.932, 23.818], [9.619, 2.684, 23.829], [7.872, 7.889, 21.858], [1.036, 7.865, 19.744], [2.688, 3.793, 20.152], [9.628, 5.495, 23.871], [4.376, 5.163, 22.058], [5.762, 4.132, 20.034], [9.627, 7.935, 23.808], [4.321, 8.008, 19.832], [4.373, 2.636, 21.868], [2.625, 9.301, 22.344], [5.717, 6.905, 18.946], [9.804, 1.103, 19.888], [0.659, 6.393, 18.34], [6.108, 8.998, 20.339], [7.655, 8.019, 19.491], [9.628, 0.24, 23.869], [6.127, 5.488, 23.872], [8.15, 6.155, 18.899], [4.029, 1.608, 17.927], [8.09, 2.109, 19.525], [2.622, 0.238, 23.872], [9.601, 8.672, 19.839], [7.876, 5.167, 22.056], [0.879, 7.889, 21.855], [6.124, 2.681, 23.822], [9.625, 4.052, 22.352], [6.196, 1.501, 19.775], [2.57, 9.203, 20.227], [5.156, 5.587, 12.609], [6.172, 1.134, 16.512], [9.916, 1.873, 12.018], [4.409, 9.369, 18.351], [7.273, 8.829, 17.71], [7.773, 8.755, 14.357], [1.121, 2.476, 15.892], [8.423, 6.852, 15.084], [9.354, 5.126, 16.249], [6.14, 6.437, 16.214], [6.468, 0.562, 14.045], [9.75, 10.134, 17.532], [3.552, 7.185, 17.092], [4.822, 4.369, 14.282], [1.842, 7.05, 13.381], [2.602, 5.112, 18.474], [4.266, 10.418, 13.567], [0.854, 3.716, 18.046], [4.886, 9.663, 15.64]]}, "structure_after_r2SCAN": {"cell_angstrom": [10.5, 10.5, 29.0], "elements": "O Si O O O Si Si Si Si O O Si O O Si O O Si O O O Si O O O O O Si Si Si O O O O O Si O Si O Si O O O Si Si O O O Si Si O O Si O Si O O O O O O Si O O Si O O O O O O Si Hf O O Hf O Hf O Hf O O Hf O Hf O O O O O Hf Hf Hf O O Hf O O O Hf O Hf O Hf O O O O Hf Hf Hf Hf O Hf O O O Hf O O O O O Hf O Hf O O O O Hf O O O O Hf O O O O O Hf O O Y Sr O O O O Sr Y O O O Y O O Y Y Y O O", "tags": "0001011010000111101011011110001101000101110000011001111010000110010101112222112111222211111122212211222211112211122221122121221111122111212222111111111111111111111", "positions_angstrom": [[9.705, 2.914, 5.202], [5.353, 4.503, 6.613], [2.316, 9.972, 5.727], [6.213, 3.264, 10.408], [0.91, 6.389, 7.543], [8.881, 6.011, 12.089], [5.722, 8.972, 10.72], [0.956, 6.766, 5.944], [2.78, 8.591, 10.576], [6.154, 0.969, 7.809], [7.594, 1.298, 5.64], [10.492, 2.656, 8.353], [0.578, 3.699, 7.257], [7.045, 8.394, 10.036], [4.742, 2.522, 10.772], [1.817, 7.434, 9.919], [2.321, 10.012, 9.927], [9.18, 1.547, 5.979], [5.565, 10.394, 10.044], [6.654, 5.392, 6.234], [1.283, 3.546, 11.586], [0.89, 10.394, 14.243], [1.204, 1.643, 8.73], [2.7, 8.815, 12.163], [7.424, 6.095, 12.816], [4.53, 1.585, 11.996], [9.313, 4.44, 11.968], [7.882, 5.614, 7.239], [3.874, 9.891, 6.264], [2.011, 6.292, 8.728], [9.954, 6.757, 13.053], [6.382, 5.94, 10.049], [5.508, 2.968, 6.096], [2.714, 5.791, 11.933], [10.183, 0.298, 5.629], [0.75, 9.684, 6.192], [4.953, 0.424, 5.561], [7.626, 6.991, 9.573], [9.308, 1.839, 7.577], [2.435, 4.523, 11.014], [10.223, 10.45, 10.205], [3.941, 3.932, 11.03], [0.666, 5.363, 5.12], [6.073, 1.426, 6.243], [3.725, 6.947, 6.426], [9.153, 5.271, 6.395], [5.13, 4.514, 8.234], [2.043, 4.875, 9.469], [10.192, 3.294, 11.287], [10.303, 4.247, 5.936], [4.221, 5.457, 5.968], [9.929, 3.326, 9.692], [0.997, 0.072, 9.177], [8.226, 10.28, 12.08], [6.32, 4.461, 9.332], [3.804, 10.355, 7.828], [0.25, 10.073, 12.768], [2.442, 7.147, 5.49], [4.506, 8.368, 6.189], [0.769, 9.697, 7.826], [0.193, 8.203, 5.727], [7.101, 9.949, 13.253], [5.854, 9.18, 12.314], [7.91, 7.113, 7.89], [4.909, 0.551, 8.778], [2.131, 0.926, 14.185], [7.689, 4.542, 8.46], [4.229, 1.902, 9.362], [3.37, 6.848, 8.022], [4.364, 8.152, 10.349], [8.873, 6.585, 10.522], [9.723, 0.269, 11.738], [0.683, 7.062, 23.062], [0.675, 3.059, 21.494], [0.683, 5.585, 21.678], [4.181, 1.808, 23.074], [9.726, 8.155, 16.088], [1.092, 7.712, 16.294], [2.433, 5.911, 23.494], [0.667, 2.671, 19.389], [4.355, 4.644, 17.386], [4.144, 7.032, 13.911], [5.93, 4.471, 21.968], [5.933, 0.659, 23.5], [0.679, 1.804, 23.074], [7.679, 10.838, 21.68], [8.12, 1.418, 17.488], [2.527, 1.661, 19.709], [2.537, 7.064, 19.61], [0.845, 1.361, 17.652], [6.186, 5.386, 18.057], [4.265, 2.878, 19.306], [7.681, 7.06, 23.064], [4.178, 8.308, 21.486], [0.681, 10.84, 21.672], [9.431, 5.166, 17.857], [2.43, 3.101, 23.448], [7.676, 3.061, 21.488], [1.501, 8.912, 14.703], [4.076, 5.767, 15.424], [5.934, 8.351, 23.442], [7.68, 1.809, 23.072], [4.182, 10.836, 21.685], [2.431, 4.469, 21.972], [9.487, 4.106, 19.737], [1.227, 9.233, 17.641], [10.266, 0.494, 15.231], [7.641, 4.01, 17.811], [5.931, 9.722, 21.97], [9.43, 9.725, 21.958], [5.241, 8.463, 16.572], [2.582, 0.463, 18.132], [1.914, 6.007, 15.305], [4.182, 7.055, 23.069], [2.425, 8.354, 23.439], [9.423, 3.105, 23.45], [7.677, 8.31, 21.479], [0.854, 8.224, 19.413], [2.496, 4.166, 19.831], [9.432, 5.916, 23.492], [4.18, 5.584, 21.679], [5.679, 4.483, 19.77], [9.431, 8.356, 23.429], [4.123, 8.359, 19.464], [4.178, 3.057, 21.489], [2.43, 9.722, 21.964], [5.58, 7.224, 18.711], [9.589, 1.488, 19.683], [0.451, 6.689, 18.087], [5.901, 9.402, 19.953], [7.442, 8.351, 19.182], [9.432, 0.661, 23.49], [5.931, 5.909, 23.492], [8.008, 6.512, 18.502], [3.815, 1.91, 17.514], [7.894, 2.467, 19.213], [2.426, 0.659, 23.493], [9.405, 9.035, 19.413], [7.68, 5.588, 21.677], [0.683, 8.31, 21.475], [5.928, 3.102, 23.443], [9.429, 4.473, 21.973], [5.968, 1.881, 19.286], [2.379, 9.591, 19.845], [5.123, 5.697, 12.513], [5.989, 1.26, 16.373], [9.803, 1.885, 11.948], [4.21, 9.652, 17.927], [7.076, 9.138, 17.378], [7.556, 8.838, 14.293], [0.635, 2.795, 15.593], [8.278, 6.932, 14.923], [9.334, 5.222, 15.922], [6.021, 6.499, 16.097], [6.353, 0.698, 13.89], [9.52, 10.343, 17.228], [3.448, 7.32, 16.902], [4.769, 4.466, 14.151], [1.737, 7.158, 13.248], [2.402, 5.456, 18.181], [4.063, 10.516, 13.394], [0.696, 3.999, 17.748], [4.681, 9.789, 15.336]]}, "run_times": ["melt and quench of 2 cells with the learned potential PET-MAD, 64 runs (163 atoms): 2,223 to 6,086 s each on 4 vCPUs (AMD EPYC, Intel Xeon).", "r²SCAN relaxation, 128 runs (163 atoms): 107 to 1,267 s each on 16 vCPUs (AMD EPYC, Intel Xeon).", "HSE06 single point, 4 runs (163 atoms): 440 to 743 s each on 16 vCPUs (AMD EPYC)."]}